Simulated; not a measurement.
{"formula": "ScHf2Ni9", "space_group": "P4/mmm", "property": "electric field gradients and quadrupole couplings", "method": {"name": "r²SCAN", "program": "dft", "known_error": "In our tests on 74 crystals, none a known magnet or with a U, 83 quadrupole couplings lay typically 10% from the measured ones, but small ones can be far off, and in four salts with nearly degenerate d orbitals Fe's Mössbauer splittings were mostly 1.6 to 3 times too large."}, "notes": ["Spin–orbit coupling is left out, which can move the gradients at and beside Hf. In our tests it moved some heavy elements' by next to nothing, and Bi's in Bi₂Se₃ by over half.", "The gradients are those of the magnetic state, whose order, uneven filling of the orbitals or slight distortion can give a site a gradient or an asymmetry that the structure's symmetry forbids."], "caution": "Some of these results are doubtful; see the notes after them.", "values": {"sites": null}, "structure": {"cell": {"a": 3.683, "c": 11.056}, "sites": [["Sc", "1a", 0, 0, 0], ["Hf", "2g", 0, 0, 0.3314], ["Ni", "1c", 0.5, 0.5, 0], ["Ni", "2e", 0, 0.5, 0.5], ["Ni", "2h", 0.5, 0.5, 0.3343], ["Ni", "4i", 0, 0.5, 0.1668]], "relaxed_in": "r²SCAN", "starting_structure": "a calculated one from the Alexandria database"}, "ground_state": {"method": "r²SCAN", "program": "dft", "energy_above_hull_meV_per_atom": 16, "magnetic_order": "ferromagnetic", "kind_of_order_is_decided_in_this_method": false}, "notes_on_the_results": {"notes": ["The gradients are for atoms at rest. Vzz is the tensor's principal value of largest size, in 10²¹ V/m², and η its asymmetry. C_Q is the size of eQVzz/h, for ⁴⁵Sc, which has spin 7/2 and Q = −220 mb (Stone, IAEA, INDC(NDS)-0833, 2021). A site's number counts its element's sites in the structure's order. None is given as a value, since a gradient at Sc didn't settle.", "The gradient at Sc didn't settle, since its Vzz of about 0.00 changes by 0.05 on a coarser mesh of k-points.", "Vzz at other sites: Hf +0.06, Ni1 −2.68, Ni2 −3.46, Ni3 −3.65, Ni4 −3.26. Vzz at Hf is unsure, since it changes much with the k-points.", "At another element's site that isn't called unsure, a coarser mesh of k-points may change the gradient by up to a quarter, or by 0.04 × 10²¹ V/m² where it is small.", "The remaining notes are on the crystal's structure and ground state.", "Another structure of this formula, one built by analogy in space group R-3m, lies 6 meV per atom below the crystal.", "The magnetic order is undecided, since no order with opposed spins was tried. DFT often gives a metal weak moments that the real one lacks, so this one's may not be real."]}, "run_times": {"this_property": ["r²SCAN single point with electric field gradients, 2 runs (12 atoms, spin-polarised): 73 s (588 k-points) and 2.1 min (1,152 k-points) on 16 vCPUs (AMD EPYC)."]}}